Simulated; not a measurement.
{"formula": "Na2LaPaS4", "space_group": "P2/m", "property": "magnetic ground state among collinear orders", "method": {"name": "r²SCAN", "program": "dft", "known_error": "On compounds of Ce, Yb and the actinides in our tests, it told rightly whether a magnet has a net moment or is an antiferromagnet in 29 of 41, and gave moments to 30 of 43 that have no magnetic order. Its competing phases and elements may have used any of our builds. Put on one zero, their energies agreed within 0.13 meV per atom in nine of ten, but about one magnetic run in fifty ended in another state."}, "notes": ["The moments are spins alone, and a site's is that within a sphere whose radius is about 0.4 of its atom's shortest bond.", "The values with spin–orbit coupling rest on a further run, with no atom moved and the spins started along c. All the others leave it out.", "Few compounds of Pa have been made, so a missing competing phase is likelier than usual.", "A partly filled 5f shell has several states in r²SCAN, and a calculation can end in one that is up to 0.1 eV per atom above the lowest, with another gap and another ranking of the magnetic orders.", "The moments on protactinium are the spins alone, without the orbital moment, which opposes the spin and is usually as large or larger. The real moments on protactinium, and their order, may be quite different, or they may vanish.", "r²SCAN puts the filled 5f levels of protactinium too high and the empty ones too low, which can close a gap.", "r²SCAN can give a metal moments that are too large, or that the real one lacks, and can choose the wrong order."], "caution": "Some of these results are doubtful; see the notes after them.", "values": {"magnetic_order": "antiferromagnetic", "kind_of_order_is_decided_in_this_method": true, "net_moment_μB_per_formula_unit": 0.0, "site_moments_μB": {"La": [0.07, -0.07], "Pa": [1.25, -1.25]}, "with_spin_orbit": {"sizes_of_spin_moments_μB": {"Pa": 1.15}}, "without_it_on_the_same_k_points": {"sizes_of_spin_moments_μB": {"Pa": 1.25}}, "list_of_orders": [{"order": "the ground state's order (spins opposed in none of the Pa–Pa pairs at 4.09 Å, all at 7.10 Å and none at 7.15 Å)", "energy_meV_per_magnetic_atom": -5.8}, {"order": "parallel spins", "energy_meV_per_magnetic_atom": 0}, {"order": "spins opposed in none of the Pa–Pa pairs at 4.09 Å, all at 7.10 Å and all at 7.15 Å", "energy_meV_per_magnetic_atom": 10.4}, {"order": "spins opposed in none of the Pa–Pa pairs at 4.09 Å, none at 7.10 Å and all at 7.15 Å", "energy_meV_per_magnetic_atom": 12.6}, {"order": "spins opposed in all of the Pa–Pa pairs at 4.09 Å, none at 7.10 Å and all at 7.15 Å", "energy_meV_per_magnetic_atom": 99}]}, "structure": {"cell": {"a": 7.15, "b": 4.086, "c": 7.102, "beta": 109.56}, "sites": [["Na", "1a", 0, 0, 0], ["Na", "1e", 0.5, 0.5, 0], ["La", "1f", 0, 0.5, 0.5], ["Pa", "1g", 0.5, 0, 0.5], ["S", "2m", 0.2581, 0, 0.7397], ["S", "2n", 0.2637, 0.5, 0.2643]], "relaxed_in": "r²SCAN", "starting_structure": "a calculated one from the Alexandria database"}, "ground_state": {"method": "r²SCAN", "program": "dft", "energy_above_hull_meV_per_atom": 49}, "notes_on_the_results": {"notes": ["By their coarse meshes of k-points, the list's energies can be several meV off.", "Spins are parallel out to 4.09 Å, and opposed in all of the Pa–Pa pairs at 7.10 Å and in none at 7.15 Å. The spins form alternating (001) layers, 6.7 Å apart.", "This is the lowest state found from ten collinear starts. The list's distances and energies, per Pa, are from rougher runs with fewer k-points, on the structure relaxed from parallel spins. With the full k-points, and relaxed only where that promised a gain, this state lies 5.0 meV per Pa below parallel spins. Relaxing this order promised next to no gain, so its structure is the one to which the parallel start relaxed. The list leaves out further states, from +60 up.", "Spin–orbit coupling takes the ground state's density of states at the Fermi level from 0.26 to 0.33 per eV per atom."]}}